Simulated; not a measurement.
{"formula": "La3YTe6", "space_group": "P2_1/c", "property": "refractive index and optical absorption", "method": {"name": "r²SCAN+rVV10 by independent particles, moved to HSE06's gap, without excitons, local fields, phonons or spin–orbit coupling", "program": "dft", "known_error": "In our tests on 54 crystals with direct gaps over 1.2 eV, it missed the refractive index measured below the gap by 3% on average, while Abbe numbers were about a quarter too high, and absorption near the edge was often only half the measured."}, "notes": ["If p, d or f levels of Te form a band edge, spin–orbit coupling mixes them, which can brighten a weak or forbidden transition, though not one that parity forbids, and can shrink the spread between polarisations. r²SCAN+rVV10 misplaces the f levels of La, so the transitions from or to them are unreliable.", "The onsets share the error of HSE06's gap. In our tests on 150 semiconductors to which it gave 1 to 4 eV, HSE06 missed the measured gap by 0.3 eV on average, and was up to about 1 eV too narrow in ionic ones.", "The remaining notes are on the crystal's structure and ground state.", "The gap in r²SCAN+rVV10 is typically 20 to 30% too narrow, by our tests.", "With spin–orbit coupling a gap in r²SCAN+rVV10 is usually too narrow, so it needn't be nearer the real one than the gap without."], "caution": "Some of these results are doubtful; see the notes after them.", "structure": {"cell": {"a": 7.491, "b": 8.429, "c": 13.425, "beta": 122.39}, "sites": [["La", "2a", 0, 0, 0], ["La", "4e", 0.3047, 0.1149, 0.7552], ["Y", "2d", 0.5, 0, 0.5], ["Te", "4e", 0.0963, 0.0545, 0.2582], ["Te", "4e", 0.2446, 0.6731, 0.0783], ["Te", "4e", 0.4195, 0.1821, 0.075]], "relaxed_in": "r²SCAN+rVV10", "starting_structure": "a calculated one from the Alexandria database"}, "values": {"refractive_index_at_long_wavelengths": 2.91, "electronic_permittivity": 8.48, "refractive_index_at_589_nm": 3.53, "refractive_index_at_589_nm_by_polarisation": {"at 19° from a": 3.45, "at 14° from c": 3.49, "along b": 3.66}, "birefringence_at_long_wavelengths": 0.098, "birefringence_at_589_nm": 0.211, "abbe_number": null, "onset_of_direct_absorption_at_1_per_μm_eV": 2.14, "onset_above_band_gap_eV": 0.45, "onset_of_direct_absorption_at_10_per_μm_eV": 2.43, "direct_absorption_at_589_nm_per_μm": 0.75, "efficiency_of_an_ideal_solar_cell_0.5_μm_thick_by_direct_absorption_percent": 15.6}, "ground_state": {"method": "r²SCAN+rVV10", "program": "dft", "energy_above_hull_meV_per_atom": 70, "magnetic_order": "none"}, "notes_on_the_results": {"notes": ["Every transition is moved up by 0.41 eV, which makes the least direct gap 2.00 eV, as in HSE06. The band gap in HSE06 is 1.69 eV, and without phonons nothing is absorbed between the two.", "The transition across r²SCAN+rVV10's least direct gap, at Γ, is weak: its Kane energy 2|p|²/m is 0.23 eV, as a mean over polarisations. The first transition at that point whose mean Kane energy is 1 eV or more lies 0.27 eV higher.", "Some polarisation reaches 1 per μm at 2.09 eV, and at 2.22 eV all of them do, a spread of 0.13 eV. The first polarisation lies at 16° from c and the last at 13° from a, 86° apart.", "Up to 9 eV, the mean ε₂, smoothed by 0.1 eV, has a peak of 12 at 3.4 eV.", "Light of 589 nm lies above the direct gap, so the index there is the real part of a complex one, which we haven't tested and which can change fast with the wavelength. The mean index rises by 0.5616 from 656 to 486 nm, for an Abbe number of 4.5, which doesn't count, since the crystal absorbs at or near those wavelengths.", "Sunlight (AM1.5G) offers 22.9 mA/cm² above the band gap of 1.69 eV, of which a film 500 nm thick on a mirror, with no reflection at its front, absorbs 12.4 by direct transitions. With only the radiative loss of a perfect absorber with that gap, a film's efficiency would be 15.6%. With so indirect a gap a real film also absorbs with a phonon's help, as silicon does, and could be far more efficient.", "Spin–orbit coupling, which is left out, narrows the least direct gap by 0.25 eV, and may move the onsets by as much. The absorption at 589 nm could then be much stronger.", "The remaining notes are on the crystal's structure and ground state.", "The crystal lies 70 meV per atom above another structure of this formula, one built by analogy with a form of La₃LuSe₆, in space group Pnnm.", "The ground state's band edges weren't searched for again with spin–orbit coupling, so its gap with that may be too wide."]}, "run_times": {"this_property": ["HSE06 single point with band energies (20 atoms, 18 k-points, bands at 6 k-points): 39 s on 32 vCPUs (Intel Xeon).", "r²SCAN+rVV10 single point with independent-particle optics (20 atoms, 24 k-points, 12-point k-mesh for the optics, 343 bands, k·p interpolation between the k-points): 35 s on 16 vCPUs (AMD EPYC).", "r²SCAN+rVV10 single point with independent-particle optics (20 atoms, 24 k-points, 1 k-point for the optics, 123 empty bands): 50 s on 16 vCPUs (Intel Xeon).", "Together these used 43 vCPU-minutes."]}}